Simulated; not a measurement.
{"material": "amorphous Dy₂Si₂O₇ on SiGe₃", "family": "amorphous insulators on silicon, germanium and other cubic channels", "design": {"channel": "SiGe3", "host": "Dy", "guest": "Si", "share": 0.5, "nitrogen": 0}, "what": "one cell of amorphous Dy₂Si₂O₇", "formula": "Dy20O70Si20", "method": "Quenched from the melt with the learned potential PET-MAD, which also gave the vibrations, and relaxed with its cell in r²SCAN (our DFT code). The gap with vibrations is from one snapshot, so its difference from the gap at rest is noisy. A gap is at Γ. It passes over one filled level for every 20 anions, and up to as many empty ones that are spread over fewer than ten atoms. The optical permittivity is from r²SCAN in VASP.", "check_against_measurements": {"summary": "This method failed its check, against internal photoemission from one group on 12 channels and photoemission from seven groups on silicon. Between channels, a change in the insulator's conduction edge over the channel's valence edge was 0.68 eV off (root mean square), where 0.5 was allowed and predicting no change gives 0.70. A change of insulator was 0.69 eV off for electrons, against 0.64, and 0.87 for holes, against 0.92. Without silica, both were about twice as far off as predicting no change. Against internal photoemission, the conduction edges of insulators other than silica lay 0.5 eV too low on silicon, on average, and 0.5 eV too high on germanium. Barriers for holes were 0.7 eV too high on average, and Al₂O₃'s and HfO₂'s on silicon 0.9 to 2.3 eV too high. Nine of the alloy channels weren't compared, SiGe among them. The channel's gap, which the barrier for electrons subtracts, is unchecked, as are the density, the permittivity and the bonds.", "properties": {}}, "known_limit": "Where our DFT code holds a lanthanide's 4f shell in the core, it uses pslibrary's PAW files with an added f projector. That projector was set by agreement with VASP, so a repeat in VASP isn't wholly independent.", "caveats": ["The learned potential treated Dy as Y. DFT has Dy with its 4f shell in the core, so the edges leave out any 4f levels.", "By our own rule, a cell is partly crystallised if its cations' strongest Bragg peak is over half a perfect crystal's. Glassy ones have 0.15 to 0.4 of it, and some lie between.", "The hybrid's gaps of these glasses can miss those of real films by about 2 eV either way. Silica's is 9.9 eV against a measured 8.9 (Afanas'ev and Stesmans, 2000)."], "quench_ps": 13.8, "partly_crystallised": false, "density_g_cm3": 5.425, "optical_permittivity_zz": 3.003, "gap_ev": {"r2scan": 4.866, "hse06": 5.926, "dielectric_dependent_pbe0": 7.452, "dielectric_dependent_pbe0_with_vibrations": 7.324}, "cations": {"Dy": {"anions_around": 6.85, "median_bond_angstrom": 2.333}, "Si": {"anions_around": 4.0, "median_bond_angstrom": 1.631}}, "largest_force_left_ev_angstrom": 0.309, "structure_from_learned_potential": {"lattice_angstrom": [[11.557, 0.0, 0.0], [0.0, 11.557, 0.0], [0.0, 0.0, 11.557]], "sites_fractional": [["Dy", 0.5976, 0.1583, 0.7336], ["O", 0.1255, 0.5874, 0.8941], ["O", 0.2313, 0.4014, 0.1711], ["Dy", 0.0848, 0.7666, 0.8578], ["O", 0.0441, 0.2627, 0.185], ["O", 0.6907, 0.0901, 0.3413], ["O", 0.7481, 0.9442, 0.9476], ["Si", 0.8135, 0.8024, 0.3194], ["O", 0.7526, 0.5417, 0.7588], ["O", 0.0736, 0.6506, 0.4893], ["O", 0.2906, 0.7917, 0.41], ["O", 0.9065, 0.3612, 0.8008], ["O", 0.6886, 0.2602, 0.8653], ["O", 0.3163, 0.0066, 0.0601], ["Si", 0.7608, 0.5499, 0.6217], ["Dy", 0.0971, 0.8938, 0.4542], ["Si", 0.4073, 0.7604, 0.5201], ["O", 0.7727, 0.0436, 0.7424], ["Dy", 0.1563, 0.5817, 0.0753], ["Si", 0.4232, 0.5431, 0.9172], ["O", 0.5621, 0.1191, 0.0924], ["Dy", 0.682, 0.5926, 0.9121], ["Dy", 0.2232, 0.5106, 0.4805], ["O", 0.2549, 0.612, 0.2645], ["Si", 0.5415, 0.8204, 0.3052], ["O", 0.7264, 0.6796, 0.581], ["O", 0.0661, 0.0076, 0.0145], ["O", 0.2753, 0.828, 0.9253], ["O", 0.671, 0.4635, 0.5609], ["Si", 0.0195, 0.6028, 0.6133], ["Si", 0.1451, 0.3098, 0.0983], ["O", 0.0915, 0.4067, 0.3997], ["O", 0.4557, 0.2704, 0.7526], ["O", 0.0955, 0.0274, 0.3252], ["Dy", 0.4453, 0.8352, 0.8101], ["Dy", 0.4447, 0.5452, 0.1868], ["O", 0.1124, 0.5015, 0.6454], ["Si", 0.2443, 0.7507, 0.2821], ["O", 0.3981, 0.6186, 0.5082], ["O", 0.5277, 0.4736, 0.9862], ["O", 0.4715, 0.144, 0.3838], ["Si", 0.6554, 0.7864, 0.6298], ["Dy", 0.5943, 0.3015, 0.0513], ["O", 0.9637, 0.5737, 0.1677], ["O", 0.6454, 0.1543, 0.5497], ["Dy", 0.8061, 0.0284, 0.522], ["Dy", 0.951, 0.5477, 0.372], ["Si", 0.3447, 0.8698, 0.0435], ["Si", 0.8123, 0.3235, 0.8933], ["O", 0.8368, 0.0457, 0.1625], ["Dy", 0.902, 0.384, 0.1216], ["O", 0.2196, 0.2229, 0.0259], ["O", 0.8864, 0.9004, 0.3879], ["Si", 0.9154, 0.6931, 0.1015], ["Si", 0.0185, 0.9821, 0.7239], ["Dy", 0.2116, 0.0843, 0.9058], ["O", 0.8964, 0.5357, 0.5711], ["Si", 0.2639, 0.9529, 0.6523], ["O", 0.682, 0.8469, 0.284], ["O", 0.2241, 0.2906, 0.7786], ["O", 0.4905, 0.9291, 0.2336], ["O", 0.3564, 0.4671, 0.8212], ["O", 0.3445, 0.3986, 0.6018], ["O", 0.3418, 0.5791, 0.0265], ["O", 0.6897, 0.8057, 0.771], ["O", 0.8188, 0.6744, 0.3635], ["O", 0.3367, 0.0087, 0.7571], ["O", 0.1102, 0.7936, 0.2833], ["O", 0.432, 0.3012, 0.1673], ["O", 0.6895, 0.9008, 0.5636], ["O", 0.265, 0.2183, 0.2974], ["O", 0.8791, 0.24, 0.9881], ["Si", 0.3435, 0.3503, 0.7373], ["O", 0.5152, 0.6958, 0.2499], ["O", 0.7463, 0.2567, 0.2008], ["Si", 0.8029, 0.1347, 0.264], ["Si", 0.5988, 0.1703, 0.4191], ["O", 0.0342, 0.7474, 0.0475], ["O", 0.5169, 0.7603, 0.6372], ["O", 0.8761, 0.8001, 0.188], ["O", 0.0729, 0.4052, 0.0216], ["O", 0.1431, 0.9071, 0.7196], ["O", 0.3776, 0.4281, 0.348], ["O", 0.8927, 0.1665, 0.3655], ["O", 0.2964, 0.8016, 0.1586], ["O", 0.2225, 0.0144, 0.5378], ["O", 0.504, 0.8243, 0.4382], ["O", 0.8263, 0.4227, 0.307], ["Dy", 0.4989, 0.4529, 0.5068], ["Dy", 0.6345, 0.9522, 0.1002], ["O", 0.6182, 0.4421, 0.2046], ["O", 0.5696, 0.9861, 0.8097], ["O", 0.3253, 0.8258, 0.6233], ["O", 0.7662, 0.4243, 0.9874], ["Dy", 0.4053, 0.0994, 0.2082], ["O", 0.4821, 0.855, 0.0084], ["Dy", 0.0238, 0.9367, 0.1808], ["Dy", 0.9078, 0.0595, 0.9349], ["Si", 0.3277, 0.3338, 0.2553], ["Dy", 0.0861, 0.418, 0.816], ["O", 0.9987, 0.6978, 0.7071], ["O", 0.6254, 0.3114, 0.3907], ["O", 0.9784, 0.9915, 0.5907], ["O", 0.045, 0.1013, 0.7933], ["Dy", 0.0839, 0.2123, 0.3648], ["O", 0.9471, 0.904, 0.8154], ["O", 0.811, 0.6698, 0.017], ["Si", 0.7052, 0.9418, 0.8138], ["Si", 0.7011, 0.3689, 0.287], ["O", 0.494, 0.6505, 0.8618]]}, "structure_after_r2scan": {"lattice_angstrom": [[11.332, -0.209, 0.558], [-0.209, 11.591, -0.027], [0.558, -0.027, 11.525]], "sites_fractional": [["Dy", 0.6031, 0.1978, 0.7227], ["O", 0.1505, 0.5986, 0.8711], ["O", 0.2285, 0.4059, 0.1557], ["Dy", 0.0424, 0.7471, 0.8575], ["O", 0.04, 0.2639, 0.1712], ["O", 0.666, 0.0883, 0.3208], ["O", 0.7208, 0.9884, 0.948], ["Si", 0.8033, 0.8087, 0.3147], ["O", 0.7106, 0.4564, 0.7235], ["O", 0.0377, 0.6811, 0.5084], ["O", 0.2503, 0.754, 0.3914], ["O", 0.932, 0.3362, 0.7622], ["O", 0.702, 0.2603, 0.8668], ["O", 0.2776, 0.9905, 0.126], ["Si", 0.742, 0.5282, 0.6064], ["Dy", 0.093, 0.8837, 0.4629], ["Si", 0.4315, 0.7278, 0.5655], ["O", 0.7664, 0.0652, 0.7212], ["Dy", 0.1845, 0.5853, 0.0509], ["Si", 0.4761, 0.5527, 0.9146], ["O", 0.5232, 0.1248, 0.1151], ["Dy", 0.7422, 0.5921, 0.8597], ["Dy", 0.213, 0.5628, 0.4482], ["O", 0.1454, 0.6094, 0.2614], ["Si", 0.524, 0.8106, 0.3224], ["O", 0.7406, 0.6635, 0.6573], ["O", 0.0556, 0.9988, 0.0224], ["O", 0.2751, 0.8604, 0.9394], ["O", 0.6552, 0.5101, 0.5069], ["Si", 0.9925, 0.5905, 0.6139], ["Si", 0.1504, 0.3125, 0.0795], ["O", 0.0878, 0.4266, 0.4001], ["O", 0.4515, 0.2561, 0.8537], ["O", 0.1226, 0.05, 0.3472], ["Dy", 0.4531, 0.849, 0.8305], ["Dy", 0.509, 0.539, 0.1638], ["O", 0.1108, 0.5168, 0.622], ["Si", 0.1965, 0.7412, 0.2678], ["O", 0.3928, 0.5968, 0.536], ["O", 0.5793, 0.4836, 0.9757], ["O", 0.449, 0.15, 0.4146], ["Si", 0.6733, 0.7824, 0.65], ["Dy", 0.546, 0.271, 0.0118], ["O", 0.9274, 0.5746, 0.1554], ["O", 0.6463, 0.1426, 0.5384], ["Dy", 0.8083, 0.0284, 0.5212], ["Dy", 0.9498, 0.5624, 0.353], ["Si", 0.329, 0.8737, 0.0668], ["Si", 0.8351, 0.3208, 0.871], ["O", 0.8319, 0.0496, 0.1506], ["Dy", 0.9008, 0.3893, 0.1022], ["O", 0.2257, 0.2186, 0.0113], ["O", 0.8804, 0.9156, 0.3672], ["Si", 0.9224, 0.6994, 0.092], ["Si", 0.0204, 0.9764, 0.7218], ["Dy", 0.2165, 0.0554, 0.9212], ["O", 0.8827, 0.5184, 0.5544], ["Si", 0.2684, 0.9199, 0.6475], ["O", 0.6679, 0.8471, 0.2913], ["O", 0.2521, 0.3286, 0.7619], ["O", 0.4624, 0.9182, 0.2672], ["O", 0.4181, 0.4793, 0.8134], ["O", 0.4712, 0.3273, 0.6449], ["O", 0.3782, 0.5754, 0.024], ["O", 0.6791, 0.8447, 0.7776], ["O", 0.8135, 0.6881, 0.3741], ["O", 0.3274, 0.9902, 0.7475], ["O", 0.0877, 0.8263, 0.2782], ["O", 0.4449, 0.3537, 0.1596], ["O", 0.7159, 0.8685, 0.5493], ["O", 0.2623, 0.2425, 0.2979], ["O", 0.892, 0.2438, 0.9711], ["Si", 0.3902, 0.3467, 0.7701], ["O", 0.5025, 0.6884, 0.2645], ["O", 0.7556, 0.2596, 0.1986], ["Si", 0.7937, 0.1363, 0.255], ["Si", 0.5858, 0.1647, 0.4195], ["O", 0.0591, 0.7357, 0.0479], ["O", 0.5325, 0.7432, 0.6571], ["O", 0.8668, 0.8019, 0.1767], ["O", 0.0877, 0.4097, 0.0043], ["O", 0.1278, 0.8783, 0.697], ["O", 0.3604, 0.455, 0.3413], ["O", 0.8852, 0.1504, 0.3538], ["O", 0.2837, 0.7601, 0.1478], ["O", 0.2575, 0.968, 0.5197], ["O", 0.4859, 0.8076, 0.4604], ["O", 0.852, 0.4021, 0.3203], ["Dy", 0.4887, 0.4346, 0.4916], ["Dy", 0.6083, 0.9753, 0.124], ["O", 0.6645, 0.4631, 0.2198], ["O", 0.5536, 0.0221, 0.8085], ["O", 0.3265, 0.7907, 0.6469], ["O", 0.8236, 0.4448, 0.9431], ["Dy", 0.3251, 0.0584, 0.3076], ["O", 0.4711, 0.876, 0.0251], ["Dy", 0.0173, 0.978, 0.2068], ["Dy", 0.9066, 0.0585, 0.9475], ["Si", 0.3239, 0.3591, 0.2439], ["Dy", 0.0993, 0.4299, 0.7951], ["O", 0.944, 0.6294, 0.7443], ["O", 0.6221, 0.3056, 0.3903], ["O", 0.9818, 0.9971, 0.5916], ["O", 0.0705, 0.0817, 0.7972], ["Dy", 0.0648, 0.2497, 0.3562], ["O", 0.9282, 0.9053, 0.8126], ["O", 0.8582, 0.6941, 0.9725], ["Si", 0.6899, 0.982, 0.8147], ["Si", 0.7193, 0.3681, 0.2935], ["O", 0.545, 0.6702, 0.8702]]}, "run_times": ["r²SCAN and HSE06 on the channel's crystal in our DFT code (8 atoms): 227 s on 16 vCPUs (AMD EPYC).", "melt, quench and vibrations of the glass with PET-MAD, 6 runs (110 atoms): 1,764 to 3,794 s each on 4 vCPUs (AMD EPYC).", "r²SCAN relaxation of the glass in our DFT code, 6 runs (110 atoms): 126 to 556 s each on 16 vCPUs (AMD EPYC, Intel Xeon).", "levels of the glass in our DFT code, once with HSE06 and twice with dielectric-dependent PBE0, 6 runs (110 atoms): 210 to 660 s each on 16 vCPUs (AMD EPYC, Intel Xeon).", "melt and quench of the insulator on the channel with PET-MAD, 10 runs (225 atoms): 1,137 to 1,587 s each on 16 vCPUs (AMD EPYC).", "r²SCAN relaxation of the stack in our DFT code, 10 runs (225 atoms): 158 to 414 s each on 16 vCPUs (AMD EPYC, Intel Xeon)."]}